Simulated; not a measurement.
{"formula": "Sr5TaN4F2", "space_group": "Amm2", "property": "refractive index and optical absorption", "method": {"name": "r²SCAN by independent particles, moved to HSE06's gap, without excitons, local fields, phonons or spin–orbit coupling", "program": "dft", "known_error": "We have no test on magnets, and in our tests on 54 other crystals with direct gaps over 1.2 eV, it missed the refractive index measured below the gap by 3% on average."}, "notes": ["In a magnet one shift for all transitions is crude, and those within an ion's own shell, which colour many such crystals, are missing.", "The onsets share the error of HSE06's gap. We have no test on such magnets, and in our tests on 44 magnetic insulators of 3d metals HSE06 missed the measured gap by 0.7 eV on average.", "The remaining notes are on the crystal's structure and ground state.", "r²SCAN can choose the wrong magnetic order, or give one to a crystal that really has none."], "caution": "Some of these results are doubtful; see the notes after them.", "values": {"refractive_index_at_long_wavelengths": 2.36, "electronic_permittivity": 5.57, "refractive_index_at_589_nm": 1.98, "refractive_index_at_589_nm_by_polarisation": {"along a": 1.57, "along b": 2.14, "along c": 2.24}, "birefringence_at_long_wavelengths": 0.184, "birefringence_at_589_nm": 0.669, "abbe_number": null, "onset_of_direct_absorption_at_1_per_μm_eV": 1.35, "onset_above_band_gap_eV": 0.34, "onset_of_direct_absorption_at_10_per_μm_eV": 1.51, "direct_absorption_at_589_nm_per_μm": 7.5, "efficiency_of_an_ideal_solar_cell_0.5_μm_thick_by_direct_absorption_percent": 22.3}, "structure": {"cell": {"a": 7.378, "b": 10.081, "c": 6.092}, "sites": [["Sr", "2a", 0, 0, 0], ["Sr", "8f", 0.2716, 0.1767, 0.4972], ["Ta", "2b", 0.5, 0, 0.0067], ["N", "4c", 0.287, 0, 0.1982], ["N", "4e", 0.5, 0.1597, 0.8194], ["F", "4d", 0, 0.2266, 0.7988]], "relaxed_in": "r²SCAN", "starting_structure": "a calculated one from the Alexandria database"}, "ground_state": {"method": "r²SCAN", "program": "dft", "energy_above_hull_meV_per_atom": 70, "magnetic_order": "antiferromagnetic"}, "notes_on_the_results": {"notes": ["Every transition is moved up by 0.32 eV, which makes the least direct gap 1.34 eV, as in HSE06. The band gap in HSE06 is 1.01 eV, and without phonons nothing is absorbed between the two.", "The transition across r²SCAN's least direct gap is weak: its Kane energy 2|p|²/m is 0.60 eV, as a mean over polarisations (1.8 along a, 0.00 along b and 0.00 along c). No transition at that point up to 3.0 eV higher has a mean Kane energy of 1 eV.", "Some polarisation reaches 1 per μm at 1.34 eV, and at 1.52 eV all of them do, a spread of 0.18 eV. By axis, it is first reached at 1.34 eV along a, 1.46 eV along b and 1.52 eV along c.", "Up to 8 eV, the mean ε₂, smoothed by 0.1 eV, has peaks of 5.7 at 1.6 eV, 0.93 at 2.7 eV and 6.0 at 6.0 eV.", "Light of 589 nm lies above the direct gap, so the index there is the real part of a complex one, which we haven't tested and which can change fast with the wavelength. The mean index rises by 0.3558 from 656 to 486 nm, for an Abbe number of 2.7, which doesn't count, since the crystal absorbs at or near those wavelengths.", "The mean indices, the absorption, its onsets and the efficiency are from n and k averaged over the three principal polarisations, whose permittivities are the eigenvalues of the complex tensor. The electronic permittivity is the mean of those eigenvalues in the static limit, and so needn't be the mean index squared. At 589 nm the three polarisations have indices of 1.57, 2.14 and 2.24, and coefficients 4πk/λ of 12, 6.3 and 4.4 per μm. Where the polarisations differ much, a real film or powder can be far from their mean, depending on its grains' size and orientation.", "Sunlight (AM1.5G) offers 47.6 mA/cm² above the band gap of 1.01 eV, of which a film 500 nm thick on a mirror, with no reflection at its front, absorbs 34.1 by direct transitions. With only the radiative loss of a perfect absorber with that gap, a film's efficiency would be 22.3%. With so indirect a gap a real film also absorbs with a phonon's help, as silicon does, and could be far more efficient.", "The remaining notes are on the crystal's structure and ground state.", "Each spin is spread over several atoms or lies between them. The spin density's absolute value adds up to 0.93 μB per formula unit, and the moments within atomic spheres, without their signs, to 0.16. The state that counts as parallel spins has a net moment of 1.00 μB per formula unit."]}, "run_times": {"this_property": ["HSE06 single point with band energies (24 atoms, 18 k-points, bands at 8 k-points, spin-polarised): 2.1 min on 16 vCPUs (Intel Xeon).", "PBEsol+U single point (24 atoms, 8 k-points, spin-polarised): 13 s on 4 vCPUs (Intel Xeon).", "HSE06 single point (24 atoms, 18 k-points, spin-polarised): 2.9 min on 16 vCPUs (Intel Xeon).", "r²SCAN single point with independent-particle optics, 2 runs (24 atoms, 90 k-points, spin-polarised): 6.3 min (1 k-point for the optics, 93 empty bands) and 70 min (149 empty bands, k·p interpolation between the k-points) on 4 vCPUs (Intel Xeon).", "Together these used 6.5 vCPU-hours."]}}